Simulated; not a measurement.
{"formula": "LiSrBiS3", "space_group": "P2_1/m", "property": "orbital make-up of the electronic states", "method": {"name": "r²SCAN, with Löwdin's projections of the states", "program": "our DFT code", "known_error": "In our tests on 61 crystals, our DFT code and VASP agreed within 0.05 eV on a centre and 1 point on a share nine times in ten, but another choice of orbitals often changes a share by 10 to 60% of itself, and typically moves a centre by 0.1 eV, or by 0.3 for an early metal's d and 0.7 for a metal's p."}, "notes": ["Our DFT code projects the states on free atoms' orbitals, made orthogonal by Löwdin's method, and our own script averages over energy, so counts and shares are approximate.", "A shell's centre is the mean energy of the middle 80% of its filled states, over all its element's atoms, and its marks are the means around their 10% and 90% points. Its count includes its share of the bonds, so a formally empty shell has one too.", "Energies are from the valence-band top, and states are counted down to −17 eV. A shell may have gaps between its marks, so its centre is a mean and needn't be a level. Weight in a distant band can pull a mark far out, and the centre too.", "The shares of the highest filled and the lowest empty state are means over any states that are degenerate with them. Those within 0.3 eV can differ, since a flatter band nearby can outweigh that state.", "The rest of the states lies in shells that aren't named, such as most elements' outer s, or in no orbital, as between the atoms. Most metals' empty p shells aren't projected on, so their neighbours' counts and shares take in part of that weight.", "The empty d shell of Sr is projected on for the shares, and not for the counts.", "The d shell of Sr is wide enough to take in part of the neighbours' states, so its weight in the filled states can be too high.", "These states are calculated without spin–orbit coupling, which would split Bi 6p.", "The remaining notes are on the crystal's structure and ground state.", "Without spin–orbit coupling, the gap in r²SCAN of a compound of Pb, Bi or Po can be far wider than the real one, as it is in PbTe and Bi₂Te₃.", "With spin–orbit coupling a gap in r²SCAN is usually too narrow, so it needn't be nearer the real one than the gap without."], "structure": {"cell": {"a": 8.477, "b": 4.042, "c": 8.686, "beta": 103.11}, "sites": [["Li", "2e", 0.087, 0.25, 0.0884], ["Sr", "2e", 0.187, 0.25, 0.7351], ["Bi", "2e", 0.6688, 0.25, 0.6674], ["S", "2e", 0.1082, 0.25, 0.37], ["S", "2e", 0.5683, 0.25, 0.3308], ["S", "2e", 0.7994, 0.25, 0.9937]], "relaxed_in": "r²SCAN", "starting_structure": "a calculated one from the Alexandria database"}, "values": {"filled_shells": {"Bi 6s": {"electrons_per_atom": 2.0, "centre_eV": -9.65, "lower_mark_eV": -13.0, "upper_mark_eV": -2.4}, "Bi 6p": {"electrons_per_atom": 2.1, "centre_eV": null, "lower_mark_eV": null, "upper_mark_eV": -2.2}, "S 3p": {"electrons_per_atom": 5.1, "centre_eV": -1.74, "lower_mark_eV": -3.6, "upper_mark_eV": -0.5}}, "shares_within_0.3_eV_of_the_valence_band_top_percent": {"S 3p": 83, "Bi 6s": 10, "Sr 4d": 3, "Bi 6p": 1, "the rest": 2}, "shares_within_0.3_eV_of_the_conduction_band_bottom_percent": {"Bi 6p": 59, "S 3p": 13, "Sr 4d": 4, "the rest": 23}, "shares_of_the_highest_filled_state_percent": {"S 3p": 85, "Bi 6s": 11, "Sr 4d": 1, "the rest": 2}, "shares_of_the_lowest_empty_state_percent": {"Bi 6p": 55, "S 3p": 12, "Sr 4d": 5, "the rest": 28}}, "ground_state": {"method": "r²SCAN", "program": "our DFT code", "energy_above_hull_meV_per_atom": 34, "magnetic_order": "none"}, "notes_on_the_results": {"notes": ["Part of Bi 6p lies far down, among the s bands, which pull its lower mark down to −11.8 eV, and can pull its centre too, which comes out at −4.12 eV, so neither is given as a value."]}, "run_times": {"this_property": ["Our DFT code, r²SCAN single point with density of states, 2 runs (12 atoms, 54 k-points, 686-point k-mesh for the density of states): 24 to 34 s each on 16 vCPUs (Intel Xeon).", "Of these, the runs added for the analysis of the shells (methods run: r²SCAN) used 6.4 vCPU-minutes.", "Of these, the runs added for the analysis of the band edges (methods run: r²SCAN) used 9.1 vCPU-minutes.", "A calculation may also rest on runs that weren't added for it."]}}